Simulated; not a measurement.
{"formula": "CaRu2Ga2B", "space_group": "P4/mmm", "property": "orbital make-up of the electronic states", "method": {"name": "r²SCAN, with Löwdin's projections of the states", "program": "our DFT code", "known_error": "In our tests on 61 crystals, our DFT code and VASP agreed within 0.05 eV on a centre and 1 point on a share nine times in ten, but another choice of orbitals often changes a share by 10 to 60% of itself, and typically moves a centre by 0.1 eV, or by 0.3 for an early metal's d and 0.7 for a metal's p."}, "notes": ["Our DFT code projects the states on free atoms' orbitals, made orthogonal by Löwdin's method, and our own script averages over energy, so counts and shares are approximate.", "A shell's centre is the mean energy of the middle 80% of its filled states, over all its element's atoms, and its marks are the means around their 10% and 90% points. Its count includes its share of the bonds, so a formally empty shell has one too.", "Energies are from the Fermi level, and states are counted down to −12 eV, or −17 for Ga 4s, Ga 4p and B 2p. A shell may have gaps between its marks, so its centre is a mean and needn't be a level. Weight in a distant band can pull a mark far out, and the centre too.", "Densities of states are of both spins, and are converged to about 5%, except beside narrow peaks and in dips. Those at the Fermi level are averaged over about 0.1 eV, so beside a steep edge they take in its tail.", "The rest of the states lies in shells that aren't named, such as most elements' outer s, or in no orbital, as between the atoms. Most metals' empty p shells aren't projected on, so their neighbours' counts and shares take in part of that weight.", "The empty d shell of Ca is projected on for the shares, and not for the counts.", "The d shell of Ca is wide enough to take in part of the neighbours' states, so its weight at the Fermi level can be too high."], "values": {"filled_shells": {"Ru 4d": {"electrons_per_atom": 7.4, "centre_eV": -2.57, "lower_mark_eV": -5.5, "upper_mark_eV": -0.7}, "Ga 4s": {"electrons_per_atom": 1.2, "centre_eV": -6.85, "lower_mark_eV": -8.7, "upper_mark_eV": -3.3}, "Ga 4p": {"electrons_per_atom": 2.2, "centre_eV": -2.95, "lower_mark_eV": -6.9, "upper_mark_eV": -0.7}, "B 2p": {"electrons_per_atom": 2.3, "centre_eV": -3.68, "lower_mark_eV": -5.9, "upper_mark_eV": -1.4}}, "states_at_the_fermi_level_per_eV_per_atom": 0.34, "mean_states_per_eV_per_atom_in_ranges_from_the_fermi_level": {"−1.5 to 0 eV": 0.67, "−0.3 to 0 eV": 0.4, "0 to 0.3 eV": 0.34, "0 to 1.5 eV": 0.28}, "shares_at_the_fermi_level_percent": {"Ru 4d": 47, "Ga 4p": 28, "Ca 3d": 11, "B 2p": 6, "Ga 4s": 2, "the rest": 6}, "states_at_the_fermi_level_per_eV_per_atom_of_its_element": {"Ca 3d": 0.22, "Ru 4d": 0.47, "Ga 4s": 0.025, "Ga 4p": 0.28, "B 2p": 0.13}}, "structure": {"cell": {"a": 4.169, "c": 5.482}, "sites": [["Ca", "1a", 0, 0, 0], ["Ru", "2e", 0, 0.5, 0.5], ["Ga", "2h", 0.5, 0.5, 0.2327], ["B", "1b", 0, 0, 0.5]], "relaxed_in": "r²SCAN", "starting_structure": "a calculated one, made by putting other elements into a structure from the Materials Project or the Crystallography Open Database and relaxing it with the learned potential PET-OMat"}, "ground_state": {"method": "r²SCAN", "program": "our DFT code", "energy_above_hull_meV_per_atom": 0, "magnetic_order": "none"}, "notes_on_the_results": {"notes": ["Within 1.5 eV of the Fermi level the density of states, per eV and atom and averaged over about 0.1 eV, is highest (1.02) at −1.40 eV. Within 1.5 eV of the Fermi level it is lowest (0.13) at +0.95 eV."]}, "run_times": {"this_property": ["Our DFT code, r²SCAN single point with density of states, 2 runs (6 atoms, 567 k-points, 3,072-point k-mesh for the density of states): 29 to 32 s each on 4 vCPUs (AMD EPYC).", "Of these, the runs added for the analysis of the shells (methods run: r²SCAN) used 1.9 vCPU-minutes.", "Of these, the runs added for the analysis of the Fermi level (methods run: r²SCAN) used 2.1 vCPU-minutes.", "A calculation may also rest on runs that weren't added for it."]}}